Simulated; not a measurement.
{"formula": "CsK5F6", "space_group": "C2/m", "property": "spin–orbit splittings at the band edges", "method": {"name": "r²SCAN with spin–orbit coupling", "program": "dft", "known_error": "In our tests on 11 semiconductors with no atom heavier than tellurium, r²SCAN's split-off energies were typically 5% under the measured ones (in Carrier and Wei, arXiv:cond-mat/0403409), while its gaps are usually too narrow, and its spin splittings have had only one test against measurement (Sakano et al., arXiv:1205.3005)."}, "notes": ["The bands, and so the gap, were made self-consistent with spin–orbit coupling, with no atom moved.", "The crystal has an inversion, which with time reversal keeps every level twofold, so no band's spins are split.", "Coordinates of k are in the reciprocal axes of the conventional cell.", "The remaining notes are on the crystal's structure and ground state.", "The gap of a halide in r²SCAN is typically 25 to 35% too narrow, by our tests."], "structure": {"cell": {"a": 6.683, "b": 11.56, "c": 6.665, "beta": 109.62}, "sites": [["Cs", "2a", 0, 0, 0], ["K", "2d", 0, 0.5, 0.5], ["K", "4g", 0, 0.3332, 0], ["K", "4h", 0, 0.1655, 0.5], ["F", "4i", 0.2663, 0, 0.7378], ["F", "8j", 0.2358, 0.3224, 0.7419]], "relaxed_in": "r²SCAN", "starting_structure": "a calculated one from the Alexandria database"}, "values": {"r²SCAN_gap_without_the_coupling_eV": 6.62, "r²SCAN_gap_with_the_coupling_eV": 6.58, "valence_top_at": "near k = (0.67, 0, −0.33)", "conduction_bottom_at": "Γ", "valence_spin_splitting_meV": 0, "valence_spin_splitting_coefficient_α_eV_Å": 0, "conduction_spin_splitting_meV": 0, "conduction_spin_splitting_coefficient_α_eV_Å": 0}, "ground_state": {"method": "r²SCAN", "program": "dft", "energy_above_hull_meV_per_atom": 19, "magnetic_order": "none"}, "notes_on_the_results": {"notes": ["Without the coupling, the valence edge at the zone-boundary point k = (0.5, 0.5, −0.5) has three levels within 70 meV. With it, the second pair of levels there lies 43 meV lower than the first, and the third 152 meV lower. The closest fit to one threefold level has a split-off energy of 121 meV. That doesn't count as a value, since without the coupling another level lies only 203 meV beyond them, and may be among those pairs.", "Without the coupling, the conduction edge isn't a threefold level that lies clear of the other bands, so it gets no split-off energy."]}, "run_times": {"this_property": ["r²SCAN+SOC single point with band energies (12 atoms, 36 k-points, with a search for the band edges over many further k-points): 6 s on 16 vCPUs (AMD EPYC)."]}}